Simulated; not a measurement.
{"formula": "CaNb4Se8", "space_group": "C2/m", "property": "orbital make-up of the electronic states", "method": {"name": "r²SCAN, with Löwdin's projections of the states", "program": "our DFT code", "known_error": "In our tests on 61 crystals, our DFT code and VASP agreed within 0.05 eV on a centre and 1 point on a share nine times in ten, but another choice of orbitals often changes a share by 10 to 60% of itself, and typically moves a centre by 0.1 eV, or by 0.3 for an early metal's d and 0.7 for a metal's p."}, "notes": ["Our DFT code projects the states on free atoms' orbitals, made orthogonal by Löwdin's method, and our own script averages over energy, so counts and shares are approximate.", "A shell's centre is the mean energy of the middle 80% of its filled states, over all its element's atoms, and its marks are the means around their 10% and 90% points. Its count includes its share of the bonds, so a formally empty shell has one too.", "Energies are from the Fermi level, and states are counted down to −17 eV. A shell may have gaps between its marks, so its centre is a mean and needn't be a level. Weight in a distant band can pull a mark far out, and the centre too.", "Densities of states are of both spins, and are converged to about 5%, except beside narrow peaks and in dips. Those at the Fermi level are averaged over about 0.1 eV, so beside a steep edge they take in its tail.", "The rest of the states lies in shells that aren't named, such as most elements' outer s, or in no orbital, as between the atoms. Most metals' empty p shells aren't projected on, so their neighbours' counts and shares take in part of that weight.", "The empty d shell of Ca is projected on for the shares, and not for the counts.", "The d shell of Ca is wide enough to take in part of the neighbours' states, so its weight at the Fermi level can be too high.", "These states are calculated without spin–orbit coupling, which would split Se 4p.", "The remaining notes are on the crystal's structure and ground state.", "r²SCAN can give a metal moments that are too large, or that the real one lacks, and can choose the wrong order."], "caution": "The crystal's structure or ground state is in some doubt; see the notes after the results.", "structure": {"cell": {"a": 12.393, "b": 7.221, "c": 9.117, "beta": 128.9}, "sites": [["Ca", "2a", 0, 0, 0], ["Nb", "4h", 0, 0.2981, 0.5], ["Nb", "4i", 0.2774, 0, 0.5049], ["Se", "4i", 0.0012, 0, 0.6861], ["Se", "4i", 0.4605, 0, 0.2349], ["Se", "8j", 0.2296, 0.2556, 0.2745]], "relaxed_in": "r²SCAN", "starting_structure": "a calculated one from the Alexandria database"}, "values": {"filled_shells": {"Nb 4d": {"electrons_per_atom": 4.0, "centre_eV": -2.72, "lower_mark_eV": null, "upper_mark_eV": -0.4}, "Se 4p": {"electrons_per_atom": 4.5, "centre_eV": -3.05, "lower_mark_eV": -4.8, "upper_mark_eV": -1.2}}, "states_at_the_fermi_level_per_eV_per_atom": 0.058, "mean_states_per_eV_per_atom_in_ranges_from_the_fermi_level": {"−1.5 to 0 eV": 0.5, "−0.3 to 0 eV": 0.3, "0 to 0.3 eV": 0.11, "0 to 1.5 eV": 0.34}, "shares_at_the_fermi_level_percent": {"Nb 4d": 73, "Se 4p": 22, "Ca 3d": 1, "the rest": 4}, "states_at_the_fermi_level_per_eV_per_atom_of_its_element": {"Ca 3d": 0.011, "Nb 4d": 0.14, "Se 4p": 0.02}}, "ground_state": {"method": "r²SCAN", "program": "our DFT code", "energy_above_hull_meV_per_atom": 66, "magnetic_order": "antiferromagnetic"}, "notes_on_the_results": {"notes": ["Part of Nb 4d lies far down, among the s bands, which pull its lower mark down to −7.6 eV, so that isn't given as a value.", "Within 1.5 eV of the Fermi level the density of states, per eV and atom and averaged over about 0.1 eV, is highest (1.20) at −0.45 eV. It stays above half of that from −0.62 to −0.28 eV. Within 1.5 eV of the Fermi level it is lowest (0.051) at +0.05 eV.", "The remaining notes are on the crystal's structure and ground state.", "The ground state's bands, in r²SCAN, touch or overlap only slightly, and that functional can close a real gap."]}, "run_times": {"this_property": ["Our DFT code, r²SCAN single point with density of states, 2 runs (26 atoms, 108 k-points, 605-point k-mesh for the density of states, spin-polarised): 5.9 to 7.7 min each on 16 vCPUs (Intel Xeon).", "Of these, the runs added for the analysis of the shells (methods run: r²SCAN) used 2.0 vCPU-hours.", "Of these, the runs added for the analysis of the Fermi level (methods run: r²SCAN) used 95 vCPU-minutes.", "A calculation may also rest on runs that weren't added for it."]}}